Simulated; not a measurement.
{"formula": "MnV2O4", "space_group": "I4_1/a", "property": "relaxed structure and formation energy", "method": {"name": "r²SCAN+U (U = 1.7 eV on Mn and 1 eV on V)", "program": "dft", "known_error": "On oxides and halides with a U in our tests, it missed measured formation enthalpies by 0.03 eV per atom and volumes by 1% on average. Its competing phases and elements may have used any of our builds. Put on one zero, their energies agreed within 0.13 meV per atom in nine of ten, but about one magnetic run in fifty ended in another state."}, "notes": ["A learned potential took the relaxation's first steps, and DFT finished it. No distortion of lower symmetry was looked for, except any that an order of spins or orbitals brings, so the crystal may be unstable against one.", "The hull is built from a list of measured and predicted phases of these elements, in the same method. Most of those were relaxed by a learned potential and then loosely by DFT, which in a few left the potential's cell as it was.", "The energies of the metals with a U, and of O₂, F₂ and Cl₂, each have a shift that is fitted to measured formation enthalpies.", "The formation energy is relative to Mn's fitted energy, V's fitted energy and O₂'s fitted energy.", "In our tests on oxides, the gap in r²SCAN with a U missed measured ones by 0.5 eV on average, and was about as often too wide as too narrow.", "r²SCAN+U can choose the wrong magnetic order, or give one to a crystal that really has none.", "With a U, an order of the d orbitals can distort a crystal far more than it really does."], "caution": "Some of these results are doubtful; see the notes after them.", "structure": {"origin_choice": 2, "cell": {"a": 6.107, "c": 8.327}, "sites": [["Mn", "4a", 0, 0.25, 0.125], ["V", "8d", 0, 0, 0.5], ["O", "16f", 0.0083, 0.0287, 0.7401]], "relaxed_in": "r²SCAN+U (U = 1.7 eV on Mn and 1 eV on V)", "before_relaxation": {"source": "a measured one from the Crystallography Open Database", "space_group": "Fd-3m", "origin_choice": 2, "cell": {"a": 8.52}, "sites": [["Mn", "8a", 0.125, 0.125, 0.125], ["V", "16d", 0.5, 0.5, 0.5], ["O", "32e", 0.2633, 0.2633, 0.2633]]}}, "values": {"formation_energy_eV_per_atom": -2.419, "energy_above_hull_meV_per_atom": 0, "band_gap_eV": 1.35, "gap_is_direct": false, "least_direct_gap_eV": 1.38, "density_g_per_cm3": 4.72, "volume_Å3_per_atom": 11.09, "magnetic_order": "ferrimagnetic", "kind_of_order_is_decided_in_this_method": true, "net_moment_μB_per_formula_unit": 1.0, "dimensions_of_bonding": 3, "is_polar": false, "nearest_neighbours_Å": {"V–O": 2.0, "Mn–O": 2.04}, "neighbours": {"Mn": "4 O at 2.04 Å [MnO₄ tetrahedron]", "V": "6 O (2 at 2.00, 2 at 2.01 and 2 at 2.08 Å) [VO₆ octahedron, angles 83 to 97°]", "O": "3 V (1 at 2.00, 1 at 2.01 and 1 at 2.08 Å) and 1 Mn at 2.04 Å"}, "shortest_distances_of_other_pairs_Å": {"V–V": 3.0, "Mn–V": 3.48, "Mn–Mn": 3.7}, "lowest_mixture_of_other_formulas": [{"formula": "V2O3", "space_group": "C2/c", "share_of_atoms": 0.714, "formation_energy_eV_per_atom": -2.517, "structure_is_from": "the Materials Project"}, {"formula": "MnO", "space_group": "Fm-3m", "share_of_atoms": 0.286, "formation_energy_eV_per_atom": -1.97, "structure_is_from": "the Materials Project"}], "energy_above_that_mixture_meV_per_atom": -59}, "measured": ["Measured at an unlisted temperature, in space group Fd-3m: a = 8.520 Å (Comptes Rendus Hebdomadaires des Seances de l'Academie des Sciences 255, 2244, 1962; COD 9014940). The relaxed volume is 0.4% larger. The relaxed crystal is less symmetric than the measured one: its cell's shape differs by strains of up to 2.4%, and its atoms are displaced by up to 0.06 Å.", "The measured magnetic order is ferrimagnetic, noncollinear, with the V moments canted, at 5 K, by neutron diffraction, on a powder (Garlea et al., arXiv:0711.1844, 2007).", "The measured ordered moment of its Mn atoms is about 4.2 μB, at 5 K, by neutron diffraction, on a powder (Garlea et al., arXiv:0711.1844, 2007).", "The measured ordered moment of its V atoms is about 1.3 μB, at 5 K, by neutron diffraction, on a powder (Garlea et al., arXiv:0711.1844, 2007).", "The measured Curie temperature is about 58 K, by SQUID magnetometry, on a polycrystal (Shahi et al., arXiv:1311.4023, 2013).", "A real order can be non-collinear, or repeat over a longer distance than any of the few arrangements that are calculated.", "An ordered moment that is measured by neutrons includes the orbital part, and in an antiferromagnet is lowered by zero-point fluctuations of the spins, while a calculated one is the spin within a sphere.", "Measured on MnV2O4 (cubic spinel, Fd-3m): density 4.76 g/cm³ (pycnometry).", "Measured on MnV2O4 (cubic spinel, Fd-3m): density 4.74 g/cm³ (X-ray density).", "Measured on MnV2O4 (spinel, Fd-3m): saturation moment per atom 0.293 μB.", "Measured on MnV2O4 (spinel, Fd-3m): saturation moment per atom 0.293 μB (4 K).", "Measured on MnV2O4 (Fd-3m): volume 11.04 Å³/atom (diffraction)."], "notes_on_the_results": {"notes": ["The crystal's relaxation began in space group Fd-3m with 14 atoms in the primitive cell, and didn't keep that symmetry.", "Through its 4 O, Mn shares corners with 12 V. Through its 6 O, V shares edges with 6 V, and corners with 6 Mn.", "Another structure of this formula, one from the Materials Project in space group P1, lies 34 meV per atom above the crystal.", "Occupations of the d shells' natural orbitals, out of 1 for each spin, with U = 1.7 eV on Mn and 1 eV on V: Mn, majority 0.99 × 4, 0.98 and minority 0.08 × 3, 0.03 × 2; V, majority 0.99, 0.96, 0.27, 0.23, 0.15 and minority 0.23, 0.21, 0.10, 0.08, 0.07.", "The electrons with a U may settle in several states, and this is the lowest that a search found in this cell. The orbitals with a U have less symmetry than the starting structure, and the atoms were free to follow.", "The band gap is indirect, from a point near k = (0.48, 0.19, 0) to a point near k = (0, 0, 0.5). Both edges of the gap belong to the minority spin. The least direct gap within one spin lies at a point near k = (0, 0, 0.7). Here k is in the reciprocal axes of the conventional cell."]}, "run_times": {"relaxation_and_ground_state": ["r²SCAN+U single point (14 atoms, 4×4×4 k-mesh, spin-polarised): 14 s on 4 vCPUs (Intel Xeon).", "r²SCAN+U search for the lowest filling of the orbitals, 3 runs (14 atoms, 16 k-points, spin-polarised, light settings): 5 s to 12 min each on 4 vCPUs (Intel Xeon), summing to 20 min.", "r²SCAN+U single point, 17 runs (14 atoms, spin-polarised): from 6 s (45 k-points, light settings) to 1.9 min (4×4×4 k-mesh) on 4 vCPUs (Intel Xeon), summing to 8.7 min.", "r²SCAN+U single point, 3 runs (28 atoms, 32 k-points, spin-polarised, light settings): 17 to 79 s each on 16 vCPUs (Intel Xeon), summing to 2.3 min.", "r²SCAN+U relaxation, 7 runs (14 atoms, spin-polarised): from 9 s (6×6×6 k-mesh, 2 steps) to 73 s (5×5×5 k-mesh, 9 steps) on 16 vCPUs (Intel Xeon), summing to 3.7 min.", "r²SCAN+U single point with band energies, 2 runs (14 atoms, 288 k-points, spin-polarised): 7 s (bands at 28 k-points) and 8 s (bands at 77 k-points) on 16 vCPUs (Intel Xeon).", "Together these used 3.6 vCPU-hours."]}}